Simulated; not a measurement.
{"formula": "KCuPuBr6", "space_group": "C2/c", "property": "Bader charges", "method": {"name": "r²SCAN+U+rVV10 (U = 3 eV on Cu), with Bader's analysis of the density", "program": "our DFT code", "known_error": "In our tests on over 100 crystals, our DFT code's and VASP's mean charges of an element differed by 0.01 e in the median, and by about 0.3 e at most, in perchlorates, where our DFT code's match a calculation with all the electrons."}, "notes": ["A Bader charge is not an oxidation state: in a salt it's usually smaller, and in an alloy it also counts how the atoms share the space.", "Our own script averages the atoms' charges, and gives any maximum of the density on a bond between two like atoms of a non-metal or metalloid to those atoms.", "Electrons between the atoms, as in an electride, count as an atom's unless the density has a maximum there.", "The values leave out spin–orbit coupling.", "The remaining notes are on the crystal's structure and ground state.", "A partly filled 5f shell has several states in r²SCAN, and a calculation can end in one that is up to 0.1 eV per atom above the lowest, with another gap and another ranking of the magnetic orders. An order of the 5f electrons can distort a crystal far more here than it really does: in our tests it strained a cubic one by 3.5%.", "The ground state's two gaps alone don't show whether spin–orbit coupling has inverted the bands.", "r²SCAN+U+rVV10 can choose the wrong magnetic order, or give one to a crystal that really has none."], "caution": "The crystal's structure or ground state is in some doubt; see the notes after the results.", "values": {"mean_charges_e": {"K": 0.85, "Cu": 0.69, "Pu": 2.05, "Br": -0.6}, "mean_basin_volumes_Å3": {"K": 21.9, "Cu": 13.0, "Pu": 19.8, "Br": 39.3}}, "structure": {"cell": {"a": 6.782, "b": 12.486, "c": 13.975, "beta": 92.64}, "sites": [["K", "4a", 0, 0, 0], ["Cu", "4e", 0, 0.3307, 0.25], ["Pu", "4e", 0, 0.6655, 0.25], ["Br", "8f", 0.1377, 0.4974, 0.1409], ["Br", "8f", 0.1704, 0.1951, 0.1267], ["Br", "8f", 0.1906, 0.1783, 0.6433]], "relaxed_in": "r²SCAN+U+rVV10 (U = 3 eV on Cu)", "starting_structure": "a calculated one from the Alexandria database"}, "ground_state": {"method": "r²SCAN+U+rVV10", "program": "our DFT code", "energy_above_hull_meV_per_atom": 63, "magnetic_order": "ferromagnetic", "kind_of_order_is_decided_in_this_method": false}, "notes_on_the_results": {"notes": ["The remaining notes are on the crystal's structure and ground state.", "The crystal's relaxation began in space group P-31c with 18 atoms in the primitive cell, and didn't keep that symmetry.", "The ground state's moments on plutonium are the spins alone, without the orbital moments that spin–orbit coupling brings. The real moments on plutonium, and their order, may be quite different, or they may vanish.", "The magnetic order is undecided, since the lowest states are too close to rank with confidence.", "The ground state's Fermi level lies about 0.2 eV above a gap of about 0.3 eV, with 2 electrons between them for every 18 atoms. r²SCAN puts the filled 5f levels of plutonium too high and the empty ones too low, which can close a gap, and then makes its magnetic order unreliable.", "The crystal comes out as a metal with its U, which suits insulators: a U favours moments, and an order of charges or orbitals that would open a gap can be missed."]}, "run_times": {"this_property": ["Our DFT code, r²SCAN+U+rVV10 single point with Bader charges (36 atoms, 84 k-points, spin-polarised): 12 min on 16 vCPUs (Intel Xeon)."]}}